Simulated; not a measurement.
{"formula": "Sr3Mn2ScO9", "space_group": "P-3m1", "property": "optical response and colour of a metal", "method": {"name": "r²SCAN+U (U = 1.7 eV on Mn)", "program": "dft", "known_error": "In our tests on 21 metals, its reflectance near 633 nm missed the measured one by 4 percentage points in the median, but by 19 to 28 in copper, TiN and AuAl₂, and in an earlier test by 38 in VN."}, "notes": ["The spectrum is that of independent particles, without local fields or spin–orbit coupling. The free electrons' damping isn't calculated, but taken as 0.1 eV. The transitions between bands are smeared by 0.1 eV, and their lifetimes, which would smooth peaks and dips, are left out.", "A reflectance is a flat surface's at normal incidence, and the colour is that of its mirror reflection in daylight. They and ε are means over polarisations. The film is free-standing and has that mean ε, and the sunlight is AM1.5G. The sphere is far smaller than the wavelength, and a value for a range is a mean over photon energy.", "These are the figures of the magnetic order that is given, and can change much with that order. The plasma energy and colour can be far off if the moments are false.", "The lowest plasmon is taken as the first energy at which ε₁ rises through zero with an ε₂ under 2, or under 5 if that zero is sharp. The strongest peak of energy loss can lie far higher.", "The remaining notes are on the crystal's structure and ground state.", "r²SCAN+U can choose the wrong magnetic order, or give one to a crystal that really has none."], "caution": "The crystal's structure or ground state is in some doubt; see the notes after the results.", "values": {"unscreened_plasma_energy_of_free_electrons_eV": 1.68, "least_unscreened_plasma_energy_over_polarisations_eV": 1.46, "polarisation_of_plasmon_and_onset": "across c", "lowest_plasmon_eV": 0.94, "interband_onset_eV": null, "width_of_clear_window_above_plasmon_eV": 1.34, "reflectance_percent": {"450 nm": 22, "550 nm": 22, "633 nm": 17, "650 nm": 16}, "permittivity_at_633_nm": {"ε1": 5.6, "ε2": 0.05}, "interband_ε2": {"0.5 eV": 6.0, "0.75 eV": 2.0, "1 eV": 0.86, "1.25 eV": 0.29, "1.5 eV": 0.07, "2 eV": 0.01, "3 eV": 3.9, "5 eV": 2.9}, "colour_CIELAB": {"L*": 53, "a*": -8, "b*": -2, "C*": 8}, "sunlight_absorbed_by_an_opaque_piece_percent": 80, "daylight_through_a_10_nm_film_percent": 81, "width_of_hyperbolic_range_eV": 0.0, "absorption_of_a_small_sphere_in_water_um2_per_um3": {"400 to 700 nm": 5.7, "700 to 1350 nm": 2.2}, "mean_interband_ε2_from_800_to_2500_nm": 1.4}, "structure": {"cell": {"a": 5.504, "c": 6.763}, "sites": [["Sr", "1a", 0, 0, 0], ["Sr", "2d", "1/3", "2/3", 0.3268], ["Mn", "2d", "1/3", "2/3", 0.8339], ["Sc", "1b", 0, 0, 0.5], ["O", "3e", 0.5, 0, 0], ["O", "6i", 0.1743, 0.8257, 0.6782]], "relaxed_in": "r²SCAN+U (U = 1.7 eV on Mn)", "starting_structure": "a calculated one from the Alexandria database"}, "ground_state": {"method": "r²SCAN+U", "program": "dft", "energy_above_hull_meV_per_atom": 17, "magnetic_order": "ferromagnetic"}, "notes_on_the_results": {"notes": ["The free electrons' plasma energy is 1.68 eV (1.8 across c and 1.5 along c). The plasmon is given for light polarised across c, where the crystal conducts best. With the transitions between bands, the lowest plasmon lies at 0.94 eV, where that polarisation's ε₁ rises through zero and ε₂, with the free electrons' part, is 1.2.", "Up to 8 eV, the mean ε₂ of the transitions between bands has local peaks of 3.9 at 2.9 eV, 6.3 at 4.2 eV, 4.5 at 5.2 eV and 5.5 at 6.8 eV. For light polarised across c, the ε₂ of the transitions between bands is already over 1 at 0.3 eV, the lowest energy that is looked at, so no onset is given. But it falls under 1 higher up. Counting only energies below 5 eV, it stays there longest from 0.88 eV, and that stretch ends at 2.28 eV. It stays under 1 from the plasmon up to 2.28 eV, which is a clear window of 1.34 eV.", "Between 0.5 and 5 eV, a small sphere of it in water absorbs with its most prominent peak at 0.75 eV, where its cross-section for each volume is 29 μm² per μm³ and ε is −2.9 + 2.3i for the polarisation that absorbs most. The sphere's plasmon needs ε₁ near −3.5 and a small ε₂.", "The remaining notes are on the crystal's structure and ground state.", "The Mn ions lie on a symmetry axis and, by a rough count from the net moment, may have their d level partly filled. Uniform strains that split it led to no clearly lower state, but no run started from a Jahn–Teller distortion that alternates from ion to ion. So r²SCAN+U could have missed a gap that needs such a distortion, or an order of the orbitals or charges.", "The ground state's Fermi level lies about 0.3 eV below a gap of about 1.5 eV, with 1 hole between them for every 15 atoms.", "The crystal comes out as a metal with its U, which suits insulators: a U favours moments, and an order of charges or orbitals that would open a gap can be missed."]}, "run_times": {"this_property": ["r²SCAN+U single point with independent-particle optics (15 atoms, 486 k-points, 154 bands, k·p interpolation between the k-points, spin-polarised): 80 s on 16 vCPUs (AMD EPYC)."]}}